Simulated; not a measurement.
{"formula": "Rb4Np3PuS8", "space_group": "R-3m", "property": "Mössbauer parameters", "of": {"nucleus": "237Np"}, "method": {"name": "r²SCAN+rVV10", "program": "dft", "known_error": "In our tests its isomer shifts missed 6 measured ones by 6 mm/s on average, of a range of 92."}, "notes": ["The parameters are for atoms at rest. They are calculated with harder PAW data than usual. Velocities are for the γ ray of 59.54 keV. The coupling is eQVzz, for the ground level's tabulated quadrupole moment Q of +3886 mb (Stone, IAEA, INDC(NDS)-0833, 2021).", "The isomer shift is against NpAl₂, from the density at the nucleus by a straight line that is fitted to the measured shifts of 6 sites. So few sites, of which only one is in a metal, make the known error itself unsure. The one of Np(VI) was missed by 16 mm/s when it was left out of the fit. We haven't compared this nucleus's calculated couplings with measured ones.", "Spin–orbit coupling is left out, which can move the gradients at and beside Np and Pu. In our tests it moved some heavy elements' by next to nothing, and Bi's in Bi₂Se₃ by over half.", "The gradients are those of the magnetic state, whose order, uneven filling of the orbitals or slight distortion can give a site a gradient or an asymmetry that the structure's symmetry forbids.", "The remaining notes are on the crystal's structure and ground state.", "A partly filled 5f shell has several states in r²SCAN, and a calculation can end in one that is up to 0.1 eV per atom above the lowest, with another gap and another ranking of the magnetic orders.", "The ground state's moments on neptunium and plutonium are the spins alone, without the orbital moments that spin–orbit coupling brings. The real moments on neptunium and plutonium, and their order, may be quite different, or they may vanish.", "r²SCAN puts the filled 5f levels of neptunium and plutonium too high and the empty ones too low, so the real gap may be much wider than r²SCAN's.", "With spin–orbit coupling a gap in r²SCAN+rVV10 is usually too narrow, so it needn't be nearer the real one than the gap without.", "r²SCAN+rVV10 can choose the wrong magnetic order, or give one to a crystal that really has none."], "values": {"sites": {"Np": {"isomer_shift_mm_per_s": 23, "quadrupole_coupling_mm_per_s": null}}}, "structure": {"cell": {"a": 8.343, "c": 22.773}, "sites": [["Rb", "3a", 0, 0, 0], ["Rb", "9e", 0.5, 0, 0], ["Np", "9d", 0.5, 0, 0.5], ["Pu", "3b", 0, 0, 0.5], ["S", "6c", 0, 0, 0.2326], ["S", "18h", 0.1665, 0.8335, 0.1012]], "relaxed_in": "r²SCAN+rVV10", "starting_structure": "a calculated one from the Alexandria database"}, "ground_state": {"method": "r²SCAN+rVV10", "program": "dft", "energy_above_hull_meV_per_atom": 0, "magnetic_order": "ferrimagnetic"}, "notes_on_the_results": {"notes": ["At Np the calculation gives a quadrupole coupling eQVzz of +22.88 to +30.90 mm/s, from Vzz = +11.7 to +15.8 and η = 0.09 to 0.55, with Vzz in 10²¹ V/m².", "No quadrupole coupling is given as a value, since the f shell may be partly filled, and this calculation can't be relied on for which of its orbitals are filled.", "No hyperfine field is given, since at Np it usually comes mostly from the 5f electrons' orbital moment, which needs spin–orbit coupling."]}, "run_times": {"this_property": ["r²SCAN+rVV10 single point with electric field gradients, with its SCF unconverged (16 atoms, 108 k-points, spin-polarised, 800 eV cutoff): 35 min on 16 vCPUs (Intel Xeon).", "r²SCAN+rVV10 single point with electric field gradients (16 atoms, 108 k-points, spin-polarised, 800 eV cutoff): 20 min on 16 vCPUs (Intel Xeon).", "Together these used 15 vCPU-hours."]}}